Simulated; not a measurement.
{"formula": "Ba2Ce3S8", "space_group": "C2/m", "property": "electric field gradients and quadrupole couplings", "method": {"name": "r²SCAN+rVV10", "program": "dft", "known_error": "In our tests on 74 crystals, 83 quadrupole couplings of various elements lay typically 10% from the measured ones, and within 25% four times in five, though small ones can be far off."}, "notes": ["The gradients are for atoms at rest. Vzz is the tensor's principal value of largest size. A coupling is the size of eQVzz/h, for the isotope's tabulated quadrupole moment Q (Stone, IAEA, INDC(NDS)-0833, 2021). A site's number counts its element's sites in the structure's order.", "Spin–orbit coupling is left out, which can move the gradients at and beside Ce. In our tests it moved some heavy elements' by next to nothing, and Bi's in Bi₂Se₃ by over half.", "The remaining notes are on the crystal's structure and ground state.", "r²SCAN leaves the 4f electron of trivalent Ce at the Fermi level, which can make an insulator a metal. A partly filled 4f shell has several states in r²SCAN, and a calculation can end in one that is up to 0.1 eV per atom above the lowest.", "The gap in r²SCAN+rVV10 is typically 20 to 30% too narrow, by our tests."], "caution": "Some of these results are doubtful; see the notes after them.", "values": {"sites": {"Ba": {"Vzz_1e21_V_per_m2": -4.11, "asymmetry": 0.18, "isotope": "137Ba", "quadrupole_coupling_size_MHz": 23.4, "highest_NQR_line_MHz": 11.8}, "Ce1": {"Vzz_1e21_V_per_m2": -9.49, "asymmetry": 0.7}, "Ce2": {"Vzz_1e21_V_per_m2": 9.06, "asymmetry": 0.45}, "S1": {"Vzz_1e21_V_per_m2": 0.82, "asymmetry": 0.97, "Vzz_axis": "along b", "isotope": "33S", "quadrupole_coupling_size_MHz": 1.37, "highest_NQR_line_MHz": 0.785}, "S2": {"Vzz_1e21_V_per_m2": 0.62, "asymmetry": 0.54, "Vzz_axis": "at 74° to its shortest bond (to Ce)", "isotope": "33S", "quadrupole_coupling_size_MHz": 1.04, "highest_NQR_line_MHz": 0.542}, "S3": {"Vzz_1e21_V_per_m2": -0.89, "asymmetry": 0.53, "Vzz_axis": "at 53° to its shortest bond (to Ce)", "isotope": "33S", "quadrupole_coupling_size_MHz": 1.5, "highest_NQR_line_MHz": 0.783}}}, "structure": {"cell": {"a": 14.662, "b": 8.336, "c": 7.022, "beta": 110.22}, "sites": [["Ba", "4i", 0.2767, 0, 0.841], ["Ce", "2a", 0, 0, 0], ["Ce", "4h", 0, 0.2581, 0.5], ["S", "4i", 0.1025, 0, 0.4099], ["S", "4i", 0.386, 0, 0.5283], ["S", "8j", 0.1092, 0.2199, 0.8964]], "relaxed_in": "r²SCAN+rVV10", "starting_structure": "a calculated one from the Alexandria database"}, "ground_state": {"method": "r²SCAN+rVV10", "program": "dft", "energy_above_hull_meV_per_atom": 101, "magnetic_order": "none"}, "notes_on_the_results": {"notes": ["By Löwdin's projections, S1's p orbital along the axis of Vzz holds 1.53 electrons, and the two across it 1.54 each on average; S2's p orbital along the axis of Vzz holds 1.58 electrons, and the two across it 1.52 each on average; S3's p orbital along the axis of Vzz holds 1.57 electrons, and the two across it 1.54 each on average. These counts move charge from anions to cations, so they compare only between sites with like neighbours, and to about 0.03 electron. In our tests an imbalance of under 0.2 electron followed the gradient poorly.", "Where the asymmetry is near 1, Vzz's sign and axis say little.", "The remaining notes are on the crystal's structure and ground state.", "Its Ce comes out tetravalent, with no moment, which is doubtful in a compound without N, O, F or Cl: in our tests Ce was trivalent in all 30 such compounds that had a gap and a measured structure, though most of their formulas ask for that. So the real crystal, if it exists, may have moments on Ce, and then a narrower gap or none, whatever the method's usual error."]}, "run_times": {"this_property": ["r²SCAN+rVV10 single point with electric field gradients (13 atoms, 120 k-points): 30 s on 16 vCPUs (Intel Xeon).", "r²SCAN+rVV10 single point (13 atoms, 120 k-points): 38 s on 16 vCPUs (Intel Xeon).", "Together these used 18 vCPU-minutes."]}}